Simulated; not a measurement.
{"formula": "Ba2BiSbO6", "space_group": "C2/m", "property": "point defect", "of": {"defect": "Sb on Bi's site"}, "method": {"name": "HSE06 supercell at one k-point, with the atoms held where r²SCAN left them after a search in PBEsol, and corrected for its size", "program": "VASP 6.6.1, with our DFT code for the band gap and the permittivities, and pydefect 0.10.1 for the correction", "known_error": "This sort of defect wasn't checked systematically, but donors' levels deeper than 0.1 eV were 0.3 eV from measured ones on average, and anion vacancies' 0.5 eV."}, "notes": ["Charges from +2 to −2 were calculated, in a supercell of 60 atoms whose images lie 10.5 Å apart. There, at one mean-value k-point, away from Γ, VASP relaxed 16 defect structures with PBEsol, and then, with r²SCAN, the best at each charge that the defect held. A relaxation stops, often at its first step in the second functional, once it is predicted to gain under 4 meV more in the first or 8 meV in the second, and that gain is counted. One that runs out of steps may have up to 50 meV left. The size correction (after Kumagai and Oba) uses a static permittivity of 28 to 32 by axis.", "An electron that might trap itself beside it wasn't sought. Only the nearest neighbours are listed, so longer bonds may be left out.", "In such a compound of Bi, HSE06's gap may be too wide as well as too narrow, and the levels' depths err with it.", "The remaining notes are on the crystal's structure and ground state.", "With spin–orbit coupling a gap in r²SCAN is usually too narrow, so it needn't be nearer the real one than the gap without."], "caution": "Some of these results are doubtful; see the notes after them.", "values": {"host_band_gap_eV": 2.81, "stable_charges": null, "transition_levels": [{"charges": "+2/0", "above_valence_band_eV": 1.52, "below_conduction_band_eV": 1.29}, {"charges": "0/-2", "above_valence_band_eV": null, "below_conduction_band_eV": null}]}, "structure": {"cell": {"a": 10.465, "b": 6.041, "c": 6.094, "beta": 125.32}, "sites": [["Ba", "4i", 0.2489, 0, 0.7459], ["Bi", "2a", 0, 0, 0], ["Sb", "2d", 0, 0.5, 0.5], ["O", "4i", 0.2692, 0, 0.2141], ["O", "8j", 0.0294, 0.2666, 0.2999]], "relaxed_in": "r²SCAN", "starting_structure": "a measured one from the Crystallography Open Database"}, "ground_state": {"method": "r²SCAN", "program": "our DFT code", "energy_above_hull_meV_per_atom": 0, "magnetic_order": "none"}, "notes_on_the_results": {"notes": ["VASP then ran HSE06 on five of the defect's structures and on the perfect cell, with the atoms held. Those are the states that were stable in r²SCAN or might become so, and the hybrid hasn't tested any other charge. The valence-band top is the perfect cell's highest level, moved by r²SCAN's step from its k-point to the true top, and the gap of 2.8 eV is HSE06's by our DFT code. These values leave out spin–orbit coupling, which narrows the ground state's gap by 0.26 eV.", "The study in r²SCAN has these doubts. At a charge of −2, but for the move of the conduction-band bottom to HSE06's, electrons are bound hardly more deeply than in the perfect crystal, if at all, and may lie on the host. So that charge isn't counted. Whether a charge more negative than 0 is stable isn't known, since that turns on an energy that this method can't give. The hybrid ran only on its structures, so a level beside a charge of −2 isn't settled here either.", "As the Fermi level rises through the gap, the defect's charge seems to go from +2 to 0, then −2. (+2/0) lies 1.52 eV above the valence-band top and 1.29 eV below the conduction-band bottom. It takes more than one electron at once (negative U), and there the charge +1 lies 0.46 eV higher. (0/−2) isn't settled, and came out 2.60 eV above the valence-band top and 0.21 eV below the conduction-band bottom. It takes more than one electron at once (negative U), and there the charge −1 lies 0.42 eV higher.", "Counting from the valence-band top, the study from r²SCAN's energies, in the same gap, has (+2/0) at 1.56 eV; (0/−2) at 2.71 eV. Not all of that study's levels are settled.", "At a charge of 0, it has 6 O at 2.26 Å, where Bi had 6 O at 2.32 Å. At a charge of −2, it has 6 O at 1.96 to 2.44 Å, where Bi had 6 O at 2.32 Å. At a charge of +2, it has 6 O at 2.05 Å, where Bi had 6 O at 2.32 Å.", "At a charge of +2 at least one starting structure didn't settle, or rearranged the whole cell, and is left out. That near the conduction-band bottom, and at so high a charge, (0/−2) may not lie in the gap at all, given the error of the correction for the cell's size.", "The remaining notes are on the crystal's structure and ground state.", "Without spin–orbit coupling, a wide gap in r²SCAN of an oxide of Bi is typically within about 10% of the measured edge of absorption."]}, "run_times": {"this_property": ["Our DFT code, r²SCAN single point (10 atoms, 4×4×4 k-mesh): 8 s on 4 vCPUs (AMD EPYC).", "Our DFT code, HSE06 single point with band energies (10 atoms, 4×4×4 k-mesh, bands at 3 k-points): 40 s on 16 vCPUs (AMD EPYC).", "Our DFT code, r²SCAN single point with band energies (10 atoms, 5×5×5 k-mesh, bands at 4 k-points): 10 s on 4 vCPUs (AMD EPYC).", "Our DFT code, r²SCAN DFPT Γ-point phonons, permittivity and Born charges with their ground state (10 atoms, 4×4×4 k-mesh, further k-points of its own for the field's response): 22 s on 16 vCPUs (AMD EPYC).", "pydefect, finite-size charge corrections, 21 runs: 2 to 3 s each on 4 vCPUs, summing to 53 s.", "Its runs, timed or not, include those on the perfect crystal, and the semilocal search for the defect's structures."]}}